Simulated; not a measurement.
{"formula": "NiAu2Bi4", "space_group": "R-3m", "property": "optical response and colour of a metal", "method": {"name": "r²SCAN+rVV10", "program": "dft", "known_error": "In our tests on 21 metals, its reflectance near 633 nm missed the measured one by 4 percentage points in the median, but by 19 to 28 in copper, TiN and AuAl₂, and in an earlier test by 38 in VN."}, "notes": ["The spectrum is that of independent particles, without local fields or spin–orbit coupling. The free electrons' damping isn't calculated, but taken as 0.1 eV. The transitions between bands are smeared by 0.1 eV, and their lifetimes, which would smooth peaks and dips, are left out.", "A reflectance is a flat surface's at normal incidence, and the colour is that of its mirror reflection in daylight. They and ε are means over polarisations. The film is free-standing and has that mean ε, and the sunlight is AM1.5G. The sphere is far smaller than the wavelength, and a value for a range is a mean over photon energy.", "r²SCAN+rVV10 puts the filled d bands of Au too high, so any transitions from them begin too low, in a true metal by some tenths of an eV. Local fields would change ε most for light polarised perpendicular to its layers.", "The lowest plasmon is taken as the first energy at which ε₁ rises through zero with an ε₂ under 2, or under 5 if that zero is sharp. The strongest peak of energy loss can lie far higher. Over 8 eV ε₁ often grazes zero, so the plasmon can be many eV wide, and another zero could have counted. Its energy hasn't been tested against measurement."], "values": {"unscreened_plasma_energy_of_free_electrons_eV": 6.02, "polarisation_of_plasmon_and_onset": "none, as they are those of the mean ε", "lowest_plasmon_eV": 12.97, "interband_onset_eV": null, "reflectance_percent": {"450 nm": 69, "550 nm": 69, "633 nm": 70, "650 nm": 70}, "permittivity_at_633_nm": {"ε1": -15, "ε2": 25}, "interband_ε2": {"0.5 eV": 102, "0.75 eV": 75, "1 eV": 54, "1.25 eV": 37, "1.5 eV": 33, "2 eV": 24, "3 eV": 12, "5 eV": 4.3}, "plasmonic_quality_−ε1/ε2_at_633_nm": 0.61, "colour_CIELAB": {"L*": 87, "a*": 0, "b*": 0, "C*": 0}, "sunlight_absorbed_by_an_opaque_piece_percent": 26, "daylight_through_a_10_nm_film_percent": 17, "width_of_hyperbolic_range_eV": 0.0, "absorption_of_a_small_sphere_in_water_um2_per_um3": {"400 to 700 nm": 12, "700 to 1350 nm": 3.0}, "mean_interband_ε2_from_800_to_2500_nm": 58}, "structure": {"cell": {"a": 4.196, "c": 34.09}, "sites": [["Ni", "3a", 0, 0, 0], ["Au", "6c", 0, 0, 0.0836], ["Bi", "6c", 0, 0, 0.2036], ["Bi", "6c", 0, 0, 0.3692]], "relaxed_in": "r²SCAN+rVV10", "starting_structure": "a calculated one from the Alexandria database"}, "ground_state": {"method": "r²SCAN+rVV10", "program": "dft", "energy_above_hull_meV_per_atom": 52, "magnetic_order": "none"}, "notes_on_the_results": {"notes": ["With the transitions between bands, the lowest plasmon lies at 12.97 eV, where the mean ε₁ rises through zero and ε₂, with the free electrons' part, is 1.3.", "The mean ε₂ of the transitions between bands is already over 1 at 0.3 eV, the lowest energy that is looked at, so no onset is given. A clear window, in which it stays under 1 just above the plasmon, is looked for only where the plasmon lies under 5 eV.", "The absorption of a small sphere of it in water has no strong, clear peak between 0.5 and 5 eV, but rises to 121 μm² per μm³ by 5 eV. The sphere's plasmon needs ε₁ near −3.5 and a small ε₂."]}, "run_times": {"this_property": ["r²SCAN+rVV10 single point with independent-particle optics (7 atoms, 432 k-points, 114 bands, k·p interpolation between the k-points): 82 s on 4 vCPUs (AMD EPYC)."]}}